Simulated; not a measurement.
{"material": "amorphous SiO₂/largely crystalline HfO₂ with an oxide layer of 75% Mo and 25% In", "family": "dipole layers between amorphous silica and largely crystalline hafnia", "design": {"dopant": "Mo", "codopant": "In", "share": 25}, "added_cations_1e14_per_cm2": {"In": 1.81, "Mo": 5.44}, "method": "Learned potentials made this structure. NEP89 quenched the two films, and PET-MAD relaxed them, and then, with every mass set to 25 u, melted the middle of the stack at 5000 K, held it at 3200 K for 4.5 ps, cooled it to 1400 K in 9 ps and then to 100 K, and relaxed it. r²SCAN at 500 eV (PAW, Γ point, dipole correction) then relaxed it for up to 12 steps, towards 0.12 eV/Å. Atoms tagged 0 stayed where the potentials put them, and those tagged 2 moved as one body. The undoped stacks' and crystalline oxides' values were calculated beforehand in the DFT code, with the same PAW files. A threshold shift is the vacuum step of a blank, which is the same stack with a layer of HfO₂, less this stack's.", "check_against_measurements": "This method missed its check: for six elements, differences between mean shifts were 0.32 V off, where 0.25 was allowed and predicting no change gives 0.44. That supports a large change's direction, and not its size. The other quantities are unchecked. No measured shift was compared for In. No measured shift was compared for Mo.", "limits": "There is no silicon channel, gate metal or fixed charge, and the layer was put at the interface by hand. The potentials have no explicit long-range electrostatics. PET-MAD's energies favour large dipoles more than r²SCAN's do, so it probably exaggerates differences between layers. The slab's free faces can set its gap. The melt's height is fixed by an assumed volume for each oxide, which the added thickness mostly repeats.", "note": "This is one small glass. Its step scatters from glass to glass by 0.6 to 1.2 V, depending on the layer, so only the mean of many is a prediction. A state's shares are as the DFT code divides it among the atoms, and another division would give other shares.", "zero_of_the_shifts": "The blank only adds HfO₂ to HfO₂, which should shift nothing, yet its vacuum step lies 0.26 ± 0.05 V from that of the stack with no layer, for an unknown cause. So the zero of these shifts is unsure by about that much, and those from the blank were mostly more negative than the measured ones.", "threshold_shift_of_all_cells_V": {"mean": -0.289, "standard_error": 0.073, "cells": 125, "mean_from_the_stack_with_no_layer": -0.028}, "r2SCAN": {"vacuum_step_hafnia_less_silica_eV": -1.299, "slab_gap_eV": 1.736, "highest_filled_state_shares": {"Si": 0.0, "O": 0.93, "Hf": 0.05, "In": 0.0, "Mo": 0.01}, "lowest_empty_state_shares": {"Si": 0.02, "O": 0.37, "Hf": 0.01, "In": 0.01, "Mo": 0.6}, "threshold_shift_V": 0.678, "largest_force_left_eV_per_angstrom": 0.069, "dopants": {"In": {"effective_coordination_number": 4.91, "oxygen_bond_angstrom": 2.092, "share_of_its_oxygens_on_Si": 0.18, "share_of_its_oxygens_on_Hf": 0.55}, "Mo": {"effective_coordination_number": 4.36, "oxygen_bond_angstrom": 1.819, "share_of_its_oxygens_on_Si": 0.11, "share_of_its_oxygens_on_Hf": 0.63}}, "Si_O_Si_bridges": 45, "oxygens_on_one_Si": 6, "O_O_bonds": 0}, "structure_from_the_learned_potentials": {"cell_angstrom": [10.5, 10.5, 31.0], "elements": "Si O O Si Si O O O O Si O O O Si O Si O Si O O O O Si O Si Si Si Si O O Si O O O Si Si Si Si O O O O Si O O O Si O O O O O O O O Si O O O O O O O O O Si O Si O Si O Si O O O Hf O O Hf O Hf Hf Hf O O Hf Hf O Hf O O O Hf O Hf O O O O O Hf Hf O O Hf O Hf O O O O O O Hf Hf O O Hf O O O O O Hf O Hf O O O Hf O Hf O O O Hf Hf O O Hf O O O O In Mo O O O Mo Mo O Mo O O O O O O In Mo O O O O O Mo O O O O O O", "tags": "01111010111010101101110001110011001101001000010100111111110111100010000121221121212121122221121111212221221111211112212212112222221221121211212111111111111111111111111111111", "positions_angstrom": [[6.169, 8.598, 8.759], [2.009, 1.762, 13.67], [9.841, 3.177, 10.009], [9.54, 10.19, 11.245], [7.738, 6.177, 11.978], [3.147, 6.063, 7.0], [2.01, 4.755, 11.171], [7.966, 6.501, 6.257], [5.454, 7.934, 10.117], [0.785, 7.322, 14.841], [7.216, 6.756, 16.771], [3.481, 0.656, 8.42], [7.767, 9.448, 15.971], [1.668, 5.991, 7.69], [6.281, 6.674, 12.408], [1.436, 3.488, 6.391], [0.266, 0.467, 11.995], [1.765, 0.617, 12.555], [7.749, 8.847, 8.951], [2.845, 3.041, 15.901], [5.116, 1.253, 10.419], [1.729, 7.404, 11.647], [9.06, 3.06, 6.737], [9.16, 4.525, 7.381], [2.323, 1.757, 8.608], [9.559, 4.363, 11.045], [3.326, 4.604, 12.093], [1.398, 6.169, 10.654], [2.502, 4.258, 5.378], [5.231, 5.897, 5.6], [8.866, 7.918, 9.666], [7.975, 4.769, 11.166], [0.892, 1.212, 9.129], [1.892, 6.64, 9.17], [5.043, 7.217, 11.528], [9.6, 4.925, 13.909], [6.396, 6.218, 6.744], [2.586, 8.158, 12.812], [6.425, 4.864, 7.681], [9.197, 1.808, 7.77], [2.203, 0.128, 18.365], [5.918, 7.503, 7.6], [6.14, 3.351, 7.104], [2.119, 2.193, 7.055], [5.834, 2.175, 8.174], [3.054, 2.815, 9.601], [3.899, 4.96, 6.027], [4.149, 8.227, 12.412], [10.445, 3.09, 5.796], [4.702, 3.563, 6.355], [2.283, 7.351, 14.194], [2.766, 1.005, 11.371], [10.338, 5.743, 10.636], [10.02, 4.056, 12.587], [4.165, 5.848, 11.499], [3.817, 2.099, 10.869], [4.217, 3.268, 11.877], [8.965, 0.748, 10.153], [7.493, 2.953, 6.222], [2.782, 4.386, 13.62], [8.189, 7.319, 10.975], [10.006, 8.912, 10.288], [6.982, 0.429, 21.05], [9.209, 6.753, 8.588], [0.376, 6.528, 6.77], [5.028, 0.92, 8.838], [8.419, 9.855, 12.337], [9.854, 1.72, 9.253], [5.696, 10.062, 8.338], [9.309, 6.097, 7.14], [1.32, 4.409, 7.751], [2.12, 3.164, 14.479], [7.379, 10.105, 23.804], [4.206, 0.577, 20.415], [2.125, 2.369, 25.57], [5.629, 3.741, 24.095], [6.459, 2.675, 19.613], [9.188, 3.476, 21.977], [3.881, 6.324, 25.197], [2.174, 6.144, 21.744], [2.129, 3.739, 24.097], [7.689, 8.724, 17.723], [9.128, 8.991, 24.097], [2.129, 1.03, 21.702], [5.632, 5.179, 25.621], [7.544, 2.409, 21.514], [0.401, 7.213, 21.448], [7.378, 7.579, 23.613], [0.381, 6.326, 25.197], [0.376, 7.578, 23.613], [9.129, 7.62, 25.57], [6.473, 0.278, 18.305], [3.81, 2.284, 21.426], [5.631, 10.429, 25.62], [2.087, 4.704, 20.264], [0.169, 5.843, 14.709], [0.324, 5.634, 20.052], [5.558, 8.708, 21.924], [2.126, 7.619, 25.572], [9.53, 4.958, 17.587], [2.128, 8.99, 24.099], [7.381, 6.326, 25.196], [3.874, 7.578, 23.614], [9.104, 7.386, 18.209], [0.379, 1.076, 25.195], [0.379, 10.104, 23.807], [0.279, 2.076, 21.456], [4.667, 5.895, 17.136], [2.072, 8.703, 21.98], [9.093, 6.395, 21.782], [0.375, 2.327, 23.611], [0.936, 7.613, 16.476], [8.294, 2.022, 16.971], [0.366, 6.524, 18.235], [7.3, 7.036, 21.492], [9.129, 10.429, 25.621], [3.872, 2.327, 23.611], [2.413, 3.007, 17.832], [0.381, 4.855, 23.808], [2.13, 10.428, 25.621], [2.082, 3.5, 21.922], [5.626, 2.371, 25.566], [5.567, 6.105, 21.683], [3.937, 7.208, 21.593], [2.132, 5.178, 25.622], [3.879, 1.077, 25.195], [9.126, 2.371, 25.566], [3.879, 4.854, 23.807], [5.627, 7.62, 25.569], [9.129, 3.741, 24.095], [7.475, 8.639, 20.163], [7.38, 1.077, 25.194], [3.878, 10.103, 23.807], [8.923, 1.813, 20.003], [3.499, 3.262, 19.645], [5.628, 8.991, 24.096], [2.235, 9.961, 20.43], [7.374, 2.33, 23.61], [3.826, 8.575, 20.02], [5.591, 9.661, 20.096], [9.13, 5.179, 25.621], [0.988, 8.074, 19.56], [7.38, 4.856, 23.805], [5.628, 3.109, 21.971], [10.194, 1.179, 18.481], [1.716, 9.52, 16.959], [8.669, 3.974, 14.944], [7.325, 5.852, 19.539], [10.414, 8.459, 14.183], [4.273, 7.071, 18.262], [7.818, 5.513, 17.863], [2.18, 9.675, 13.08], [9.594, 2.558, 15.716], [8.56, 6.06, 13.364], [0.525, 3.444, 14.805], [3.068, 8.078, 17.483], [0.509, 2.319, 16.998], [9.412, 8.89, 21.816], [6.907, 4.029, 17.426], [8.796, 9.618, 14.28], [6.453, 2.106, 17.983], [8.915, 10.035, 18.847], [9.112, 0.876, 22.183], [1.898, 4.888, 18.075], [0.253, 0.182, 20.371], [3.689, 6.066, 19.695], [8.758, 10.22, 20.729], [2.564, 10.141, 15.665], [4.824, 2.27, 17.462], [0.077, 10.123, 16.796], [9.47, 1.212, 14.66], [5.729, 8.236, 18.392], [0.989, 2.763, 19.578]]}, "structure_after_r2SCAN": {"cell_angstrom": [10.5, 10.5, 31.0], "elements": "Si O O Si Si O O O O Si O O O Si O Si O Si O O O O Si O Si Si Si Si O O Si O O O Si Si Si Si O O O O Si O O O Si O O O O O O O O Si O O O O O O O O O Si O Si O Si O Si O O O Hf O O Hf O Hf Hf Hf O O Hf Hf O Hf O O O Hf O Hf O O O O O Hf Hf O O Hf O Hf O O O O O O Hf Hf O O Hf O O O O O Hf O Hf O O O Hf O Hf O O O Hf Hf O O Hf O O O O In Mo O O O Mo Mo O Mo O O O O O O In Mo O O O O O Mo O O O O O O", "tags": "01111010111010101101110001110011001101001000010100111111110111100010000121221121212121122221121111212221221111211112212212112222221221121211212111111111111111111111111111111", "positions_angstrom": [[6.169, 8.598, 8.759], [2.133, 1.72, 13.69], [9.843, 3.171, 10.026], [9.587, 10.196, 11.26], [7.766, 6.198, 11.996], [3.147, 6.063, 7.0], [2.059, 4.777, 11.248], [7.966, 6.501, 6.257], [5.472, 7.931, 10.115], [0.899, 7.231, 14.865], [7.537, 6.556, 16.832], [3.481, 0.656, 8.42], [8.048, 9.324, 16.077], [1.668, 5.991, 7.69], [6.324, 6.736, 12.42], [1.436, 3.488, 6.391], [0.319, 0.483, 12.001], [1.82, 0.601, 12.568], [7.749, 8.847, 8.951], [3.135, 2.87, 15.922], [5.132, 1.253, 10.413], [1.749, 7.422, 11.626], [9.06, 3.06, 6.737], [9.16, 4.525, 7.381], [2.323, 1.757, 8.608], [9.58, 4.346, 11.078], [3.396, 4.606, 12.136], [1.427, 6.163, 10.666], [2.502, 4.258, 5.378], [5.231, 5.897, 5.6], [8.882, 7.932, 9.66], [8.001, 4.779, 11.206], [0.892, 1.212, 9.129], [1.892, 6.64, 9.17], [5.077, 7.239, 11.534], [9.592, 4.932, 13.925], [6.396, 6.218, 6.744], [2.612, 8.149, 12.8], [6.425, 4.864, 7.681], [9.197, 1.808, 7.77], [2.616, -0.165, 18.432], [5.918, 7.503, 7.6], [6.14, 3.351, 7.104], [2.119, 2.193, 7.055], [5.834, 2.175, 8.174], [3.056, 2.816, 9.601], [3.899, 4.96, 6.027], [4.172, 8.257, 12.389], [10.445, 3.09, 5.796], [4.702, 3.563, 6.355], [2.366, 7.277, 14.15], [2.8, 0.989, 11.368], [10.375, 5.711, 10.66], [10.031, 4.031, 12.634], [4.228, 5.852, 11.54], [3.833, 2.098, 10.862], [4.258, 3.265, 11.856], [8.982, 0.75, 10.179], [7.493, 2.953, 6.222], [2.942, 4.343, 13.686], [8.26, 7.323, 10.997], [10.026, 8.929, 10.276], [7.312, 0.145, 21.122], [9.209, 6.753, 8.588], [0.376, 6.528, 6.77], [5.028, 0.92, 8.838], [8.511, 9.843, 12.398], [9.854, 1.72, 9.253], [5.696, 10.062, 8.338], [9.309, 6.097, 7.14], [1.32, 4.409, 7.751], [2.352, 3.082, 14.54], [7.702, 9.798, 23.884], [4.521, 0.287, 20.534], [2.449, 2.063, 25.65], [5.953, 3.434, 24.174], [6.755, 2.427, 19.699], [9.504, 3.19, 22.056], [4.204, 6.018, 25.277], [2.5, 5.849, 21.811], [2.452, 3.433, 24.176], [7.984, 8.492, 17.781], [9.452, 8.684, 24.177], [2.428, 0.746, 21.772], [5.955, 4.872, 25.7], [7.859, 2.125, 21.593], [0.718, 6.924, 21.536], [7.701, 7.272, 23.693], [0.704, 6.019, 25.277], [0.7, 7.271, 23.692], [9.452, 7.314, 25.65], [6.759, 0.03, 18.408], [4.115, 2.003, 21.498], [5.954, 10.122, 25.7], [2.377, 4.422, 20.33], [0.24, 5.772, 14.679], [0.636, 5.386, 20.095], [5.895, 8.406, 21.991], [2.45, 7.312, 25.652], [9.855, 4.744, 17.604], [2.452, 8.683, 24.178], [7.704, 6.019, 25.276], [4.197, 7.271, 23.694], [9.437, 7.176, 18.265], [0.703, 0.77, 25.274], [0.702, 9.797, 23.886], [0.587, 1.785, 21.534], [5.001, 5.678, 17.19], [2.397, 8.414, 22.059], [9.414, 6.124, 21.876], [0.699, 2.021, 23.69], [1.163, 7.431, 16.492], [8.604, 1.853, 17.101], [0.697, 6.324, 18.295], [7.62, 6.763, 21.557], [9.452, 10.122, 25.7], [4.196, 2.021, 23.691], [2.715, 2.789, 17.866], [0.704, 4.548, 23.887], [2.453, 10.121, 25.701], [2.4, 3.222, 21.995], [5.95, 2.064, 25.646], [5.897, 5.816, 21.768], [4.263, 6.911, 21.673], [2.455, 4.871, 25.702], [4.203, 0.77, 25.275], [9.45, 2.064, 25.646], [4.203, 4.547, 23.887], [5.95, 7.314, 25.648], [9.453, 3.435, 24.174], [7.804, 8.396, 20.223], [7.703, 0.77, 25.273], [4.202, 9.797, 23.887], [9.224, 1.521, 20.088], [3.78, 2.967, 19.7], [5.952, 8.685, 24.176], [2.532, 9.673, 20.502], [7.698, 2.023, 23.69], [4.14, 8.278, 20.095], [5.896, 9.395, 20.176], [9.454, 4.872, 25.7], [1.297, 7.824, 19.657], [7.704, 4.55, 23.884], [5.933, 2.81, 22.06], [10.452, 0.984, 18.514], [2.051, 9.291, 17.019], [8.869, 3.904, 15.024], [7.679, 5.665, 19.615], [10.506, 8.384, 14.279], [4.567, 6.813, 18.341], [8.144, 5.313, 17.928], [2.187, 9.652, 13.107], [9.872, 2.532, 15.812], [8.537, 6.046, 13.416], [0.793, 3.384, 14.961], [3.272, 7.746, 17.594], [0.793, 2.175, 17.072], [9.76, 8.621, 21.852], [7.225, 3.842, 17.569], [8.952, 9.628, 14.334], [6.793, 1.85, 18.068], [9.215, 9.802, 18.895], [9.436, 0.59, 22.243], [2.218, 4.654, 18.13], [0.567, -0.076, 20.388], [4.034, 5.773, 19.763], [9.076, 9.93, 20.771], [2.903, 9.884, 15.713], [5.2, 2.062, 17.466], [0.446, 9.987, 16.894], [9.732, 1.181, 14.76], [6.013, 7.992, 18.455], [1.271, 2.518, 19.644]]}, "run_times": ["melt and quench of 2 cells with the learned potential PET-MAD, 64 runs (173 atoms): 3,303 to 6,552 s each on 4 vCPUs (AMD EPYC).", "r²SCAN relaxation, 128 runs (173 atoms): 122 to 1,024 s each on 16 vCPUs (AMD EPYC, Intel Xeon).", "HSE06 single point, 3 runs (173 atoms): 577 to 1,211 s each on 16 vCPUs (AMD EPYC, Intel Xeon)."]}